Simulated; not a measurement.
{"material": "amorphous Si₃₆Mg₂₅La₂₄Al₁₅ oxynitride with 8% N", "family": "silicate glasses and oxynitrides", "design": {"base": "Si", "second": "Al", "second_percent": 15, "third": "La", "third_percent": 24, "fourth": "Mg", "fourth_percent": 25, "nitrogen": 8}, "nominal_atomic_percent": {"Al": 6.01, "La": 9.62, "Mg": 10.02, "N": 4.79, "O": 55.13, "Si": 14.43}, "method": "One cell of this glass, which learned potentials quenched from the melt and DFT then relaxed. One cell's values scatter about the glass's. Springs kept the hot anions from pairing. So fast a quench leaves more disorder than a real glass has, and the composition may really crystallise or unmix. VASP then calculated the cells in r²SCAN+rVV10 at one k-point, without spin. A cell counts as relaxed if no force is over 0.15 eV/Å. A learned potential proposes how the ions follow a strain or a field, and directions in which it slides are pinned. That can leave one cell's modulus a fifth too high. The moduli are Voigt's averages, an upper bound. Neighbours are counted within 1.32 times the cation's usual distance to its three nearest anions, and their means are over the cations. The mean bond length averages each kind of bond's median. The formation energy is from the elements' crystals and molecules, whose runs had their own cutoff and k-meshes, with no correction. ε∞ and the Born charges are plain r²SCAN's. The spectrum is VASP's r²SCAN+U, with a U of 3 eV on La's 4f shell, in Dudarev's form. It is of independent electrons on a 2×2×2 mesh, with the empty bands raised by HSE06's shift from r²SCAN+U's levels. Tauc's line is fitted where α is 30,000 to 200,000 per cm, and no gap is given where it ends well below the cells' lowest transitions. The index is at 633 nm, from ε∞ in a finite field, with that spectrum's dispersion.", "check_against_measurements": {"summary": "Against measurements on dense films and bulk glasses of oxides and oxynitrides, this method's mean error, and its root-mean-square error in a change, were: density 1% low and 5% (45 cases); Young's modulus 18% low and 21% (29 cases); index 1% high and 3% (34 cases); dielectric constant κ 3% low and 37% (76 cases); Tauc gap 13% low and 23% (31 cases, and 1 with no value). Over amorphous materials of all sorts, they were 1% high and 2% for 50 bond lengths, and 1% high and 13% for 53 coordination numbers. No formation energy or thermal conductivity was compared. Those cases had no U on La, so the Tauc gap and the index with it haven't been compared with measurements.", "properties": {"density": {"bar": "met", "least_change_taken_as_resolved": "12%"}, "Young's modulus": {"bar": "missed, with an error in a change of 21% (23% among films), against a bar of 11% and 64% for predicting no change", "least_change_taken_as_resolved": "26%"}, "refractive index": {"bar": "missed, with an error in a change of 4.1% among films, against a bar of 3.5% and 19% for predicting no change", "least_change_taken_as_resolved": "7%"}, "dielectric constant κ": {"bar": "missed, with an error in a change of 37% (45% among films), against a bar of 15% and 90% for predicting no change", "least_change_taken_as_resolved": "45%"}, "Tauc gap": {"bar": "missed, with an error in a change of 23%, against a bar of 9% and 39% for predicting no change", "least_change_taken_as_resolved": "26%"}, "mean bond length": {"bar": "missed, with an error in a change of 2.7% among films, against a bar of 2% and 22% for predicting no change", "least_change_taken_as_resolved": "4%"}, "mean coordination number": {"bar": "missed, with an error in a change of 13% (15% among films), against a bar of 10% and 69% for predicting no change", "least_change_taken_as_resolved": "17%"}}}, "atoms_in_the_cell": {"Al": 6, "La": 11, "Mg": 10, "N": 5, "O": 56, "Si": 14}, "density_g_per_cm3": 4.047, "youngs_modulus_gpa": 99.949, "mean_coordination": 5.049, "mean_bond_length_angstrom": 2.082, "formation_energy_ev_per_atom": -3.068, "static_dielectric_constant": 11.126, "refractive_index": 1.79, "tauc_gap_ev": 5.352, "bulk_modulus_gpa": 86.222, "shear_modulus_gpa": 38.242, "electronic_dielectric_constant": 3.135, "hse06_gap_between_levels_at_gamma_ev": 4.965, "failures": [], "structure_from_the_learned_potential": {"cubic_cell_side_angstrom": 11.099, "positions_angstrom": {"Al": [[0.031, 9.928, 9.791], [11.0, 4.146, 4.763], [8.922, 3.637, 0.635], [8.675, 6.609, 5.705], [2.094, 2.986, 8.436], [0.467, 6.497, 5.26]], "La": [[1.553, 0.395, 6.108], [7.558, 0.406, 8.4], [4.194, 0.285, 3.254], [7.012, 5.904, 0.591], [7.419, 3.807, 3.742], [1.115, 9.35, 2.81], [2.889, 3.611, 4.876], [8.778, 4.313, 8.121], [2.995, 5.684, 10.457], [3.326, 7.925, 5.627], [8.191, 9.199, 0.95]], "Mg": [[1.247, 5.897, 2.3], [5.587, 5.249, 5.933], [0.641, 2.703, 1.826], [9.287, 6.475, 3.011], [8.676, 8.177, 8.614], [4.806, 2.545, 8.91], [5.638, 8.85, 9.784], [6.875, 7.931, 4.081], [7.342, 0.408, 3.118], [9.324, 9.785, 5.955]], "N": [[10.416, 9.499, 8.094], [9.973, 5.672, 4.769], [0.6, 0.568, 10.107], [2.299, 9.515, 7.448], [8.957, 1.676, 3.848]], "O": [[9.307, 7.282, 10.718], [9.095, 10.687, 2.422], [2.934, 10.262, 10.149], [9.316, 1.853, 9.212], [2.054, 2.494, 6.794], [4.428, 6.298, 7.215], [2.979, 1.594, 9.207], [10.746, 2.585, 5.558], [5.998, 0.874, 1.617], [3.396, 2.498, 2.762], [7.638, 9.546, 9.87], [3.22, 5.92, 1.91], [5.71, 1.718, 7.313], [9.042, 0.636, 6.435], [5.013, 7.497, 3.065], [10.367, 2.647, 0.38], [5.696, 5.029, 2.443], [7.367, 2.92, 1.112], [3.829, 7.959, 9.465], [4.741, 3.007, 0.488], [5.346, 5.86, 9.944], [8.89, 4.765, 2.003], [3.617, 9.419, 1.978], [7.731, 7.359, 2.262], [3.818, 1.275, 5.389], [8.419, 4.55, 10.338], [3.382, 4.078, 8.866], [10.687, 7.394, 2.053], [1.457, 7.271, 3.993], [5.326, 3.409, 5.291], [0.871, 6.427, 0.202], [5.406, 9.899, 8.081], [0.388, 0.904, 2.618], [2.118, 3.624, 0.687], [8.742, 8.176, 4.88], [5.746, 8.36, 0.59], [10.704, 10.559, 4.548], [8.233, 3.167, 6.006], [6.205, 1.049, 4.595], [2.829, 1.118, 0.714], [0.746, 7.539, 6.622], [2.52, 10.015, 4.497], [6.183, 9.682, 2.868], [6.472, 4.879, 7.776], [8.946, 6.532, 7.443], [1.221, 4.969, 5.699], [1.25, 8.425, 9.347], [0.769, 4.087, 3.205], [6.222, 1.677, 10.057], [10.906, 9.131, 0.257], [7.15, 5.963, 4.981], [5.656, 8.484, 5.721], [6.432, 7.562, 8.282], [4.075, 5.688, 4.503], [0.503, 3.164, 9.16], [7.766, 9.39, 7.113]], "Si": [[0.751, 8.697, 7.718], [9.212, 1.956, 5.529], [5.347, 1.821, 5.751], [6.128, 2.051, 0.52], [5.578, 6.105, 8.356], [4.463, 5.938, 2.938], [5.09, 8.771, 2.006], [10.097, 0.494, 3.36], [10.733, 2.025, 9.951], [2.308, 0.646, 10.323], [2.805, 9.085, 9.04], [6.243, 8.872, 7.17], [10.728, 7.448, 0.398], [3.297, 2.659, 1.162]]}}, "structure_relaxed_by_dft": {"cubic_cell_side_angstrom": 11.054, "positions_angstrom": {"Al": [[0.029, 9.892, 9.756], [10.95, 4.112, 4.766], [8.914, 3.635, 0.644], [8.632, 6.581, 5.692], [2.081, 2.99, 8.406], [0.454, 6.463, 5.245]], "La": [[1.551, 0.39, 6.084], [7.504, 0.408, 8.347], [4.178, 0.285, 3.214], [6.994, 5.871, 0.578], [7.381, 3.787, 3.724], [1.1, 9.299, 2.777], [2.87, 3.595, 4.857], [8.781, 4.302, 8.079], [2.961, 5.679, 10.417], [3.302, 7.884, 5.585], [8.132, 9.175, 0.95]], "Mg": [[1.223, 5.85, 2.298], [5.564, 5.228, 5.911], [0.639, 2.682, 1.829], [9.235, 6.467, 3.029], [8.633, 8.154, 8.59], [4.803, 2.594, 8.858], [5.599, 8.828, 9.751], [6.839, 7.902, 4.066], [7.322, 0.403, 3.109], [9.293, 9.739, 5.94]], "N": [[10.371, 9.472, 8.058], [9.919, 5.625, 4.773], [0.629, 0.564, 10.08], [2.292, 9.466, 7.4], [8.942, 1.689, 3.82]], "O": [[9.218, 7.265, 10.681], [9.07, 10.63, 2.418], [2.983, 10.229, 10.09], [9.281, 1.791, 9.188], [2.064, 2.475, 6.773], [4.407, 6.279, 7.181], [2.99, 1.626, 9.191], [10.717, 2.55, 5.567], [6.002, 0.878, 1.59], [3.426, 2.52, 2.757], [7.584, 9.54, 9.833], [3.192, 5.892, 1.894], [5.679, 1.708, 7.277], [8.978, 0.62, 6.4], [4.976, 7.467, 3.063], [10.331, 2.62, 0.394], [5.675, 5.001, 2.428], [7.344, 2.954, 1.106], [3.82, 7.902, 9.421], [4.732, 3.025, 0.468], [5.322, 5.822, 9.92], [8.886, 4.758, 2.01], [3.577, 9.372, 1.94], [7.682, 7.335, 2.264], [3.802, 1.265, 5.342], [8.436, 4.539, 10.289], [3.357, 4.103, 8.815], [10.631, 7.366, 2.052], [1.441, 7.227, 3.97], [5.309, 3.401, 5.259], [0.822, 6.376, 0.182], [5.339, 9.844, 8.036], [0.418, 0.88, 2.607], [2.091, 3.595, 0.679], [8.714, 8.141, 4.86], [5.713, 8.296, 0.578], [10.665, 10.515, 4.542], [8.196, 3.151, 5.987], [6.2, 1.048, 4.568], [2.868, 1.102, 0.732], [0.734, 7.497, 6.603], [2.516, 9.969, 4.465], [6.138, 9.65, 2.849], [6.439, 4.832, 7.757], [8.904, 6.517, 7.429], [1.215, 4.945, 5.706], [1.256, 8.402, 9.319], [0.774, 4.049, 3.216], [6.22, 1.709, 9.994], [10.848, 9.093, 0.264], [7.112, 5.945, 4.956], [5.627, 8.439, 5.682], [6.407, 7.521, 8.256], [4.046, 5.657, 4.488], [0.48, 3.159, 9.112], [7.724, 9.344, 7.083]], "Si": [[0.744, 8.665, 7.688], [9.174, 1.94, 5.504], [5.327, 1.814, 5.715], [6.118, 2.071, 0.506], [5.548, 6.067, 8.331], [4.437, 5.907, 2.923], [5.053, 8.724, 1.989], [10.07, 0.493, 3.349], [10.699, 2.002, 9.921], [2.336, 0.647, 10.29], [2.819, 9.05, 8.984], [6.203, 8.822, 7.138], [10.651, 7.411, 0.396], [3.298, 2.665, 1.154]]}}, "run_times": ["melt and quench on the learned potential PET-MAD-S 1.6 (with VASP's single points, to correct its pressure), 6 runs (97 to 102 atoms): 5,806 to 7,554 s each on 4 vCPUs (AMD EPYC).", "r²SCAN+rVV10 relaxation in VASP, 6 runs (97 to 102 atoms): 272 to 1,803 s each on 16 vCPUs (AMD EPYC, Intel Xeon).", "r²SCAN response to a field in VASP, 4 runs (100 to 102 atoms): 1,334 to 2,084 s each on 16 vCPUs (AMD EPYC, Intel Xeon).", "r²SCAN+rVV10 force constants in VASP, 4 runs (100 to 102 atoms): 662 to 1,043 s each on 16 vCPUs (AMD EPYC, Intel Xeon).", "r²SCAN+rVV10 elastic constants in VASP, 6 runs (97 to 102 atoms): 820 to 1,444 s each on 16 vCPUs (AMD EPYC, Intel Xeon).", "HSE06 levels in VASP, 4 runs (100 to 102 atoms): 109 to 336 s each on 16 vCPUs (AMD EPYC, Intel Xeon).", "r²SCAN+U levels in VASP, 4 runs (100 to 102 atoms): 173 to 259 s each on 4 vCPUs (AMD EPYC, Intel Xeon).", "r²SCAN+U optical spectrum in VASP, 4 runs (100 to 102 atoms): 618 to 819 s each on 16 vCPUs (AMD EPYC)."]}